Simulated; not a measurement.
{"material": "amorphous SiO₂/largely crystalline HfO₂ with an oxide layer of 50% Ce and 50% Zr", "family": "dipole layers between amorphous silica and largely crystalline hafnia", "design": {"dopant": "Ce", "codopant": "Zr", "share": 50}, "added_cations_1e14_per_cm2": {"Ce": 3.63, "Zr": 3.63}, "method": "Learned potentials made this structure. NEP89 quenched the two films, and PET-MAD relaxed them, and then, with every mass set to 25 u, melted the middle of the stack at 5000 K, held it at 3200 K for 4.5 ps, cooled it to 1400 K in 9 ps and then to 100 K, and relaxed it. r²SCAN at 500 eV (PAW, Γ point, dipole correction) then relaxed it for up to 12 steps, towards 0.12 eV/Å. Atoms tagged 0 stayed where the potentials put them, and those tagged 2 moved as one body. The undoped stacks' and crystalline oxides' values were calculated beforehand in the DFT code, with the same PAW files. A threshold shift is the vacuum step of a blank, which is the same stack with a layer of HfO₂, less this stack's.", "check_against_measurements": "This method missed its check: for six elements, differences between mean shifts were 0.32 V off, where 0.25 was allowed and predicting no change gives 0.44. That supports a large change's direction, and not its size. The other quantities are unchecked. No measured shift was compared for Ce. No measured shift was compared for Zr.", "limits": "There is no silicon channel, gate metal or fixed charge, and the layer was put at the interface by hand. The potentials have no explicit long-range electrostatics. PET-MAD's energies favour large dipoles more than r²SCAN's do, so it probably exaggerates differences between layers. The slab's free faces can set its gap. The melt's height is fixed by an assumed volume for each oxide, which the added thickness mostly repeats.", "note": "This is one small glass. Its step scatters from glass to glass by 0.6 to 1.2 V, depending on the layer, so only the mean of many is a prediction. A state's shares are as the DFT code divides it among the atoms, and another division would give other shares.", "zero_of_the_shifts": "The blank only adds HfO₂ to HfO₂, which should shift nothing, yet its vacuum step lies 0.26 ± 0.05 V from that of the stack with no layer, for an unknown cause. So the zero of these shifts is unsure by about that much, and those from the blank were mostly more negative than the measured ones.", "threshold_shift_of_all_cells_V": {"mean": -0.404, "standard_error": 0.06, "cells": 124, "mean_from_the_stack_with_no_layer": -0.144}, "r2SCAN": {"vacuum_step_hafnia_less_silica_eV": -0.686, "slab_gap_eV": 0.44, "highest_filled_state_shares": {"O": 0.96, "Si": 0.0, "Hf": 0.04, "Ce": 0.0, "Zr": 0.0}, "lowest_empty_state_shares": {"O": 0.03, "Si": 0.0, "Hf": 0.0, "Ce": 0.97, "Zr": 0.0}, "threshold_shift_V": -0.264, "largest_force_left_eV_per_angstrom": 0.106, "dopants": {"Ce": {"effective_coordination_number": 4.19, "oxygen_bond_angstrom": 2.189, "share_of_its_oxygens_on_Si": 0.25, "share_of_its_oxygens_on_Hf": 0.62}, "Zr": {"effective_coordination_number": 5.17, "oxygen_bond_angstrom": 2.066, "share_of_its_oxygens_on_Si": 0.47, "share_of_its_oxygens_on_Hf": 0.53}}, "Si_O_Si_bridges": 39, "oxygens_on_one_Si": 17, "O_O_bonds": 0}, "structure_from_the_learned_potentials": {"cell_angstrom": [10.5, 10.5, 29.0], "elements": "O O O O Si O O Si O O O Si O O Si O O Si O O O O O O O O O O Si O Si O Si O O Si O Si O O O O Si O Si O O Si O O Si Si Si O O Si O O O O O Si Si O Si Si O Si Si Si O O O O O O O O O O Hf Hf Hf Hf Hf O Hf O O Hf Hf O O O O O O O O Hf O O O Hf Hf O Hf O O Hf Hf O Hf O O Hf O O O O O O Hf O O Hf Hf Hf O O Hf Hf Hf O Hf O O O O O O O O O Ce O O Zr Zr O O O Zr O O Ce O O O O O Zr O Ce O O O Ce", "tags": "010000101011000010001100101101100111011101101010101010001111111000110110212121212221211122121222221122121221111222212111122112112111222211111221111111111111111111111111", "positions_angstrom": [[1.927, 1.31, 7.402], [2.27, 8.702, 14.599], [3.949, 4.829, 5.631], [0.362, 1.265, 5.281], [1.901, 1.433, 5.769], [4.692, 8.739, 5.147], [7.44, 6.41, 10.467], [2.369, 4.428, 5.761], [3.589, 4.012, 12.627], [0.579, 6.617, 7.205], [2.205, 3.801, 10.524], [6.65, 5.237, 11.25], [9.398, 4.539, 6.982], [5.057, 4.369, 7.832], [8.849, 8.543, 5.827], [2.846, 0.21, 5.255], [3.251, 9.588, 12.022], [0.757, 1.27, 8.519], [10.086, 7.746, 5.106], [2.122, 8.178, 5.626], [7.464, 8.719, 11.569], [7.424, 4.471, 12.392], [7.41, 8.107, 5.194], [7.438, 3.297, 8.207], [5.601, 1.967, 9.068], [5.612, 6.641, 6.441], [4.95, 7.913, 9.313], [3.278, 6.707, 13.107], [5.364, 5.053, 6.401], [1.991, 1.914, 12.534], [7.532, 1.758, 16.982], [6.166, 9.104, 7.265], [8.04, 3.655, 6.73], [10.256, 3.579, 11.356], [0.234, 5.316, 9.336], [9.99, 8.507, 8.513], [9.86, 1.13, 7.714], [7.517, 10.314, 12.041], [4.037, 0.48, 18.123], [0.406, 2.906, 8.84], [2.357, 2.89, 5.208], [7.388, 10.354, 13.652], [8.511, 7.461, 11.131], [6.804, 4.389, 5.92], [2.912, 2.915, 11.668], [1.598, 4.3, 7.217], [8.7, 0.59, 11.358], [5.981, 8.136, 5.957], [6.092, 0.433, 11.475], [1.528, 5.65, 5.006], [5.146, 1.117, 10.331], [9.491, 1.085, 6.127], [5.988, 3.503, 8.82], [8.904, 10.156, 5.675], [3.611, 9.394, 7.453], [0.962, 7.053, 5.688], [9.717, 2.452, 13.579], [0.666, 9.449, 8.248], [9.466, 8.061, 9.946], [0.88, 0.887, 10.1], [5.97, 4.197, 10.249], [4.459, 5.416, 15.895], [3.552, 7.77, 14.359], [8.875, 8.168, 7.401], [4.966, 9.235, 8.344], [0.256, 5.11, 7.72], [4.936, 8.501, 13.928], [0.642, 3.903, 10.058], [3.306, 9.262, 5.854], [4.261, 5.397, 12.986], [4.701, 10.274, 9.565], [8.444, 2.309, 5.907], [2.587, 6.659, 23.932], [9.816, 8.09, 19.74], [2.583, 1.41, 23.935], [2.506, 8.022, 20.117], [6.085, 9.1, 23.99], [9.602, 9.957, 16.092], [4.332, 1.45, 21.98], [2.509, 5.488, 20.373], [9.586, 5.288, 22.46], [4.335, 2.703, 23.564], [0.836, 7.952, 23.562], [2.672, 4.265, 18.665], [7.834, 7.952, 23.562], [1.819, 2.565, 17.747], [4.348, 7.031, 19.931], [9.6, 5.658, 20.38], [7.834, 1.452, 21.979], [0.835, 2.702, 23.563], [0.808, 6.72, 19.845], [2.586, 9.1, 23.994], [5.85, 5.467, 16.692], [0.837, 4.174, 22.174], [0.831, 1.451, 21.978], [2.585, 3.851, 23.992], [9.584, 6.656, 23.932], [7.832, 6.702, 21.977], [2.573, 2.812, 20.121], [6.105, 9.469, 18.565], [6.083, 6.659, 23.932], [9.585, 3.848, 23.985], [4.273, 5.581, 18.589], [2.587, 0.038, 22.465], [2.358, 0.054, 13.609], [6.085, 1.41, 23.935], [6.085, 5.288, 22.461], [6.136, 5.582, 20.368], [9.697, 2.8, 19.613], [8.03, 6.992, 19.898], [4.383, 1.723, 19.876], [7.835, 9.425, 22.174], [6.085, 0.039, 22.464], [9.586, 9.096, 23.985], [6.086, 3.85, 23.989], [8.014, 1.809, 19.875], [4.333, 6.7, 21.975], [4.328, 8.46, 18.381], [6.153, 8.072, 20.043], [0.806, 0.131, 18.421], [7.364, 3.01, 17.981], [4.335, 4.173, 22.175], [4.335, 7.95, 23.562], [0.337, 0.043, 13.274], [4.455, 3.074, 18.263], [7.835, 2.703, 23.563], [9.798, 9.226, 17.919], [2.578, 9.517, 18.763], [4.335, 9.423, 22.175], [1.138, 5.536, 18.151], [0.77, 1.633, 19.81], [6.078, 4.443, 18.693], [9.587, 0.038, 22.462], [0.839, 9.424, 22.176], [2.585, 5.288, 22.462], [7.834, 4.175, 22.173], [9.516, 0.388, 20.364], [7.851, 8.451, 18.307], [7.672, 5.821, 18.294], [9.55, 7.385, 16.746], [6.182, 1.272, 16.2], [9.585, 1.406, 23.935], [0.834, 6.699, 21.978], [6.138, 2.859, 20.145], [9.248, 4.802, 13.501], [7.797, 0.564, 18.139], [5.972, 0.263, 20.168], [7.55, 6.89, 16.54], [10.14, 1.031, 15.036], [2.653, 0.268, 20.345], [8.749, 2.084, 16.029], [3.65, 6.873, 15.738], [5.902, 10.128, 14.97], [4.984, 5.138, 14.38], [4.102, 0.555, 14.638], [4.762, 8.433, 11.372], [3.297, 4.384, 16.345], [9.291, 6.742, 12.304], [8.098, 5.869, 14.976], [5.311, 6.004, 11.884], [4.054, 1.955, 11.097], [10.409, 1.507, 11.836], [1.641, 1.126, 15.322], [1.006, 6.656, 16.195], [6.323, 8.766, 16.362], [0.505, 5.448, 14.691], [1.208, 8.229, 17.83], [3.358, 1.98, 16.464]]}, "structure_after_r2SCAN": {"cell_angstrom": [10.5, 10.5, 29.0], "elements": "O O O O Si O O Si O O O Si O O Si O O Si O O O O O O O O O O Si O Si O Si O O Si O Si O O O O Si O Si O O Si O O Si Si Si O O Si O O O O O Si Si O Si Si O Si Si Si O O O O O O O O O O Hf Hf Hf Hf Hf O Hf O O Hf Hf O O O O O O O O Hf O O O Hf Hf O Hf O O Hf Hf O Hf O O Hf O O O O O O Hf O O Hf Hf Hf O O Hf Hf Hf O Hf O O O O O O O O O Ce O O Zr Zr O O O Zr O O Ce O O O O O Zr O Ce O O O Ce", "tags": "010000101011000010001100101101100111011101101010101010001111111000110110212121212221211122121222221122121221111222212111122112112111222211111221111111111111111111111111", "positions_angstrom": [[1.927, 1.31, 7.402], [2.528, 8.779, 14.628], [3.949, 4.829, 5.631], [0.362, 1.265, 5.281], [1.901, 1.433, 5.769], [4.692, 8.739, 5.147], [7.595, 6.36, 10.464], [2.369, 4.428, 5.761], [3.659, 4.138, 12.552], [0.579, 6.617, 7.205], [2.394, 3.676, 10.393], [6.81, 5.2, 11.278], [9.398, 4.539, 6.982], [5.057, 4.369, 7.832], [8.849, 8.543, 5.827], [2.846, 0.21, 5.255], [3.523, 9.674, 12.095], [0.757, 1.27, 8.519], [10.086, 7.746, 5.106], [2.122, 8.178, 5.626], [7.647, 8.674, 11.572], [7.632, 4.431, 12.385], [7.41, 8.107, 5.194], [7.438, 3.297, 8.207], [5.555, 1.996, 9.034], [5.612, 6.641, 6.441], [5.008, 7.934, 9.358], [3.488, 6.771, 13.163], [5.364, 5.053, 6.401], [2.196, 1.932, 12.53], [7.866, 1.791, 17.124], [6.166, 9.104, 7.265], [8.04, 3.655, 6.73], [10.516, 3.576, 11.415], [0.343, 5.288, 9.339], [10.067, 8.443, 8.455], [9.86, 1.13, 7.714], [7.691, 10.28, 12.008], [4.195, 0.623, 18.224], [0.413, 2.892, 8.851], [2.357, 2.89, 5.208], [7.485, 10.373, 13.602], [8.671, 7.411, 11.113], [6.804, 4.389, 5.92], [3.101, 2.934, 11.643], [1.598, 4.3, 7.217], [8.907, 0.556, 11.392], [5.981, 8.136, 5.957], [6.298, 0.336, 11.314], [1.528, 5.65, 5.006], [5.254, 1.102, 10.317], [9.491, 1.085, 6.127], [5.998, 3.526, 8.832], [8.904, 10.156, 5.675], [3.611, 9.394, 7.453], [0.962, 7.053, 5.688], [9.866, 2.458, 13.615], [0.71, 9.414, 8.166], [9.605, 7.985, 9.904], [0.955, 0.865, 10.086], [6.046, 4.22, 10.264], [4.678, 5.467, 15.97], [3.797, 7.829, 14.41], [8.875, 8.168, 7.401], [4.966, 9.235, 8.344], [0.256, 5.11, 7.72], [5.179, 8.537, 13.952], [0.795, 3.871, 10.045], [3.306, 9.262, 5.854], [4.427, 5.43, 13.034], [4.702, 10.289, 9.559], [8.444, 2.309, 5.907], [2.827, 6.79, 24.085], [10.099, 8.159, 19.739], [2.823, 1.541, 24.088], [2.683, 8.114, 20.159], [6.324, 9.23, 24.143], [9.771, 10.062, 16.122], [4.572, 1.58, 22.133], [2.78, 5.598, 20.514], [9.825, 5.419, 22.613], [4.575, 2.834, 23.718], [1.076, 8.082, 23.715], [2.918, 4.399, 18.791], [8.073, 8.083, 23.715], [2.032, 2.701, 17.843], [4.57, 7.144, 20.069], [9.815, 5.764, 20.53], [8.074, 1.583, 22.133], [1.075, 2.832, 23.716], [1.027, 6.774, 20.025], [2.825, 9.231, 24.147], [6.078, 5.5, 16.747], [1.076, 4.304, 22.327], [1.071, 1.582, 22.131], [2.825, 3.982, 24.145], [9.823, 6.787, 24.085], [8.072, 6.833, 22.13], [2.789, 2.925, 20.226], [6.364, 9.542, 18.708], [6.323, 6.789, 24.085], [9.825, 3.978, 24.138], [4.536, 5.705, 18.712], [2.827, 0.169, 22.618], [2.597, 0.15, 13.718], [6.324, 1.54, 24.088], [6.324, 5.419, 22.614], [6.381, 5.706, 20.5], [9.909, 2.908, 19.768], [8.255, 7.076, 20.015], [4.596, 1.839, 20.019], [8.074, 9.556, 22.327], [6.325, 0.169, 22.618], [9.825, 9.227, 24.139], [6.325, 3.981, 24.142], [8.236, 1.896, 20.032], [4.572, 6.83, 22.128], [4.572, 8.599, 18.537], [6.399, 8.192, 20.189], [0.988, 0.247, 18.571], [7.549, 3.005, 18.138], [4.574, 4.304, 22.328], [4.574, 8.081, 23.715], [0.59, 0.094, 13.363], [4.677, 3.184, 18.409], [8.075, 2.834, 23.716], [10.007, 9.347, 17.963], [2.775, 9.634, 18.857], [4.575, 9.554, 22.329], [1.419, 5.715, 18.273], [0.97, 1.732, 19.981], [6.313, 4.519, 18.844], [9.826, 0.169, 22.616], [1.078, 9.555, 22.329], [2.825, 5.419, 22.615], [8.074, 4.305, 22.326], [9.751, 0.507, 20.539], [8.074, 8.503, 18.403], [7.892, 5.887, 18.412], [9.756, 7.472, 16.831], [6.564, 1.219, 16.324], [9.825, 1.537, 24.088], [1.074, 6.83, 22.131], [6.35, 2.996, 20.32], [9.434, 4.847, 13.574], [8.206, 0.607, 18.269], [6.242, 0.403, 20.24], [7.764, 6.944, 16.636], [10.36, 1.139, 15.117], [2.891, 0.369, 20.478], [9.074, 2.239, 16.194], [3.906, 6.937, 15.783], [6.145, 10.162, 15.06], [5.095, 5.075, 14.437], [4.336, 0.587, 14.796], [4.938, 8.464, 11.41], [3.514, 4.479, 16.491], [9.473, 6.722, 12.289], [8.295, 5.953, 15.024], [5.527, 6.02, 11.973], [4.338, 1.979, 11.26], [10.602, 1.495, 11.89], [1.873, 1.252, 15.371], [1.205, 6.776, 16.273], [6.555, 8.755, 16.414], [0.677, 5.488, 14.806], [1.489, 8.488, 17.666], [3.55, 2.079, 16.613]]}, "run_times": ["melt and quench of 2 cells with the learned potential PET-MAD, 64 runs (168 atoms): 3,961 to 6,236 s each on 4 vCPUs (AMD EPYC, Intel Xeon).", "r²SCAN relaxation, 126 runs (168 atoms): 419 to 7,261 s each on 16 vCPUs (AMD EPYC, Intel Xeon).", "HSE06 single point, 4 runs (168 atoms): 572 to 2,660 s each on 16 vCPUs (AMD EPYC, Intel Xeon).", "r²SCAN relaxation, with no result as it passed its time limit: 21,604 s on 16 vCPUs (AMD EPYC)."]}